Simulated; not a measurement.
{"formula": "LiReO2F4", "space_group": "P-42_1m", "property": "Seebeck coefficient against doping and temperature", "of": {"carriers": "electrons"}, "method": {"name": "Boltzmann equation at a constant relaxation time, on r²SCAN's bands with spin–orbit coupling and without rVV10", "program": "The DFT code and BoltzTraP2 26.3.1", "known_error": "In our only tests with gaps over 1 eV in r²SCAN, on three oxides and TiCoSb, whose gaps reach 2.2 eV, it fell short of all 14 measured coefficients, typically by a third. Our checks add no k-points between the lines that a note describes, so a value can occasionally be off by several times what they show, above all where many bands cross near an edge, as in a supercell."}, "notes": ["Each mass is that of one parabolic band with as many electrons and the same conductivity or Seebeck coefficient.", "The values without an axis are for grains of all orientations side by side.", "While one sign of carrier conducts, the coefficient depends on how the relaxation time changes with energy, and not on its length. The second set of values has scattering in proportion to the density of states, which in doped crystals missed measurements by more, nearly always falling short, and sometimes had the wrong sign.", "Doping only moves the Fermi level in the static crystal's bands, which is crude at 10²¹ per cm³. Phonon drag and polarons are left out, and whether the crystal can be so doped or so heated isn't calculated.", "The remaining notes are on the crystal's structure and ground state.", "The gap of a halide in r²SCAN+rVV10 is typically 25 to 35% too narrow, by our tests.", "With spin–orbit coupling a gap in r²SCAN+rVV10 is usually too narrow, so it needn't be nearer the real one than the gap without."], "caution": "Some of these results are doubtful; see the notes after them.", "structure": {"cell": {"a": 4.644, "c": 8.763}, "sites": [["Li", "2c", 0, 0.5, 0.0801], ["Re", "2c", 0, 0.5, 0.7219], ["O", "4e", 0.2, 0.7, 0.6023], ["F", "4e", 0.1885, 0.6885, 0.9047], ["F", "4e", 0.2195, 0.7195, 0.2402]], "relaxed_in": "r²SCAN+rVV10", "starting_structure": "a measured one from the Crystallography Open Database"}, "values": {"net_doping_per_cm3": [1e+18, 1e+19, 1e+20, 1e+21], "seebeck_coefficient_microvolt_per_K": {"300 K": [-827, -629, -430, -231], "600 K": [-862, -663, -465, -264], "900 K": [-874, -676, -477, -277]}, "seebeck_coefficient_with_scattering_by_density_of_states_microvolt_per_K": {"300 K": [-862, -663, -465, -268], "600 K": [-888, -689, -491, -290], "900 K": [-901, -702, -504, -303]}, "seebeck_coefficient_by_axis_microvolt_per_K": {"a": {"300 K": [-831, -632, -434, -235], "600 K": [-864, -666, -467, -267], "900 K": [-876, -678, -479, -279]}, "c": {"300 K": [-782, -584, -385, -182], "600 K": [-806, -608, -409, -206], "900 K": [-820, -622, -423, -220]}}, "conductivity_over_relaxation_time_1e18_per_ohm_m_s": {"300 K": [0.0015, 0.015, 0.15, 1.5], "600 K": [0.0013, 0.013, 0.13, 1.3], "900 K": [0.0012, 0.012, 0.12, 1.1]}, "conductivity_over_relaxation_time_by_axis_1e18_per_ohm_m_s": {"a": {"300 K": [0.0021, 0.021, 0.21, 2.1], "600 K": [0.0019, 0.019, 0.19, 1.9], "900 K": [0.0017, 0.017, 0.17, 1.7]}, "c": {"300 K": [0.00032, 0.0032, 0.032, 0.28], "600 K": [0.00018, 0.0018, 0.018, 0.17], "900 K": [0.00012, 0.0012, 0.012, 0.11]}}, "fermi_level_above_the_conduction_band_bottom_eV": {"300 K": [-0.2, -0.14, -0.08, -0.02], "600 K": [-0.44, -0.32, -0.2, -0.07], "900 K": [-0.68, -0.5, -0.32, -0.13]}, "conductivity_mass_in_electron_masses": {"300 K": [18, 18, 18, 19], "600 K": [21, 21, 21, 22], "900 K": [24, 24, 24, 25]}, "seebeck_mass_in_electron_masses": {"300 K": [13, 13, 13, 13], "600 K": [8.7, 8.7, 8.6, 8.2], "900 K": [6.4, 6.4, 6.3, 6.1]}, "highest_power_factor_over_relaxation_time_1e10_W_per_m_K2_s": {"300 K": 7.9, "600 K": 9.1, "900 K": 8.8}, "doping_at_that_power_factor_per_cm3": {"300 K": 1e+21, "600 K": 1e+21, "900 K": 1e+21}, "seebeck_coefficient_at_that_power_factor_microvolt_per_K": {"300 K": -231, "600 K": -264, "900 K": -277}, "gap_of_these_bands_eV": 3.65}, "ground_state": {"method": "r²SCAN+rVV10", "program": "dft", "energy_above_hull_meV_per_atom": 0, "magnetic_order": "none"}, "notes_on_the_results": {"notes": ["The electrons are so heavy that they may hop rather than move in bands, which the calculation assumes.", "The bands have a gap of 3.65 eV, against a gap of 3.78 eV without spin–orbit coupling.", "Within 0.3 eV of their bottom, the conduction bands have minima at a point near k = (0.37, 0.37, 0.5) (4 valleys, in one spin–orbit branch), at a point near k = (0.5, 0.32, 0.48) (one valley, in one spin–orbit branch, 0.02 eV higher), at M (one valley, 0.05 eV higher) and at Γ (one valley, in one spin–orbit branch, 0.07 eV higher). Here k is in the reciprocal axes of the conventional cell. Valleys with a barrier of under 15 meV between them count as one. Where the coupling parts the spins, a valley that is named for a point may lie beside it. Where two bands cross, the interpolation can make the crossing look like a valley.", "The sums count the calculated bands' states within 1.2 eV of the band edges, with BoltzTraP2's limit on the Fermi function's argument (fd._FD_XMAX) set to 60. For the second set, our script finds the mean squared velocity at each energy in bins of 0.005 meV, on up to eight randomly shifted k-meshes.", "BoltzTraP2 interpolated the bands from 175 k-points that symmetry leaves distinct, and misses further points near the edges by about 1 meV. The crystal's lattice planes lie up to 8.8 Å apart, so each k-point near a band edge was put on a line of 12 across the zone, at right angles to those planes. As a check, the sums were repeated with lines of half as many, and with a Fourier series that is smoother from one line to the next, each time with other random shifts. That changes the given tables of Seebeck coefficients and conductivities by 1% or less, with a coefficient's size taken as at least 86 μV/K and at most 500.", "The highest power factor is sought among the dopings of 10¹⁷ to 10²¹ per cm³ that give the coefficient the carriers' own sign, and leave the Fermi level within 0.5 eV of the gap. At 300, 600 and 900 K it is still rising at one of those limits."]}, "run_times": {"this_property": ["r²SCAN single point, 2 runs (16 atoms): 7 s (75 k-points) and 13 s (192 k-points) on 4 vCPUs (AMD EPYC).", "r²SCAN single point with band energies, 2 runs (16 atoms, 75 k-points): 7 s (bands at 12 k-points) and 18 s (bands at 59 k-points) on 4 vCPUs (AMD EPYC).", "r²SCAN+SOC single point with band energies, 2 runs (16 atoms, 75 k-points): 12 s (bands at 30 k-points) and 20 s (bands at 64 k-points) on 16 vCPUs (AMD EPYC).", "r²SCAN+SOC single point with band energies (16 atoms, 75 k-points, bands at 119 k-points): 4.0 min on 4 vCPUs (Intel Xeon).", "BoltzTraP2, band interpolation and Boltzmann transport, 3 runs (16 atoms, 28 bands): from 22 s (94 irreducible k-points) to 31 s (175 irreducible k-points) on 4 vCPUs (AMD EPYC), summing to 80 s.", "BoltzTraP2, band interpolation and search for valleys (16 atoms, 28 bands, 62 irreducible k-points): 2 s on 4 vCPUs (AMD EPYC).", "Together these used 33 vCPU-minutes."]}}